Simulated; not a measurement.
{"fragment": "HiPr-amd", "formula": "C8H18N2", "abbreviations": {"HiPr-amd": "N,N'-diisopropylacetamidine, C8H18N2"}, "face": "Co(0001)", "about": "Part of a network of reactions for the thermal atomic layer deposition of Co on itself. The slab was cut from the crystal at rev-vdW-DF2's lattice (a = 2.478, c = 4.003 Å), and is 6.0 Å thick, with its lowest 50% of atoms held. It's a magnet in rev-vdW-DF2, with up to 1.7 μB on an atom, and the learned potentials that proposed its structures take no spin. In rev-vdW-DF2's tests of this slab with Cl, CO and an adatom, a finer k-mesh than the energies' moved an energy of adsorption by up to 0.02 eV (1.2%), a wider cell (where the site was the same) by 0.01 eV (0.7%), and more held layers by 0.02 eV (0.9%), where the percentages are of those energies' mean size. r²SCAN+rVV10 makes the clean slab a stronger magnet than rev-vdW-DF2 does (1.80 μB an atom against 1.67), and can stand apart on it: counted from CH₄ and H₂, it puts a C atom 0.67 eV higher, against at most 0.13 on the pure metals without spin.", "method": "Plane-wave PAW DFT. rev-vdW-DF2 made the structures and vibrations, from starts that learned potentials proposed, and r²SCAN+rVV10, optB88-vdW and RPBE are single points on those structures. optB88-vdW is close kin to rev-vdW-DF2, so their agreement shows little, and RPBE has no dispersion, so it binds large fragments too weakly. A star marks what is adsorbed. Each fragment is alone in its cell on a clean face, where a film that grows is crowded and rough. Energies are electronic, with no zero-point energy unless they say so. The slab is Co100, with its lowest 50 atoms held, in a cell of 1.33 nm² by 25 Å, with a dipole correction. Its k-mesh is 2×2 shifted for structures and 2×2 shifted for energies, which are extrapolated from a Gaussian smearing of 0.2 eV. Each energy had a search for lower electronic states. rev-vdW-DF2's also tested for a magnet, and the other methods have spin only where it found one. Free molecules and solids were relaxed in rev-vdW-DF2 too, in cells and meshes of their own, and each method has one cutoff for them and the slab. Atoms count as bonded within 1.22 times the sum of their covalent radii plus 0.1 Å, and hollows of different stacking aren't told apart. Wavenumbers are with the slab held still, so by the reduced mass the stretch of a bond to one of its atoms is too low, by up to about half where that atom is much the lighter.", "search": "The learned potential PET-MAD relaxed 112 starts, which were made by docking it at random sites. It then tried 96 changes to the lowest. Another learned potential relaxed 144 more starts. DFT relaxed 4 of the proposed structures.", "known_errors": ["Against 9 binding energies of H, O and small molecules on Ru, Rh and Ir, derived from measurements, the mean absolute error was 0.33 eV (29% of the mean size) in rev-vdW-DF2, 0.49 (43%) in r²SCAN+rVV10, 0.33 (29%) in optB88-vdW and 0.29 (25%) in RPBE. In rev-vdW-DF2, all of them were too strong. RPBE's error is mostly that of NH₃ and two alkanes, which it binds too weakly or not at all. In rev-vdW-DF2, 7 differences between them of over 0.2 eV (0.61 on average) were 25% off, and 100% had the right sign. So rev-vdW-DF2 missed our pass mark (0.2 eV and 25%, with differences under 50% off and 85% right in sign). Trends between faces are barely tested. No measured case had a halogen, a precursor or a large ligand, or was on Mo or a compound.", "A random 75 early fragments were searched again, about three times as hard and from another seed. In rev-vdW-DF2 that found a state over 0.1 eV lower (3% of a mean formation energy) in 6 of them, by at most 0.8 eV. The larger ones among them had had about 50 to 65 starts on PET-MAD, where later ones have 112."], "first_starts_that_became_something_else_on_PET-MAD": {"CH3CH(CH3)NHC(CH2)NCH(CH3)CH3* + H*": 5}, "adsorption_energy_eV": {"reaction": "HiPr-amd(g) → HiPr-amd*", "rev-vdW-DF2": -1.5, "r²SCAN+rVV10": -1.58, "optB88-vdW": -1.56, "RPBE": 1.0, "range": "2.58 eV, 183% of their mean size (0.08 eV without RPBE)", "signs": "differ, but only by RPBE's"}, "formation_energy_eV": {"reaction": "8 CH4(g) + 2 NH3(g) → HiPr-amd* + 10 H2(g)", "rev-vdW-DF2": 5.2, "r²SCAN+rVV10": 6.02, "optB88-vdW": 5.07, "RPBE": 9.25, "range": "4.18 eV, 65% of their mean size (0.95 eV without RPBE)", "signs": "agree"}, "desorption": {"about": "Whole, by detailed balance with an ideal gas, assuming that every collision sticks with no barrier, on 15 sites a nm². It may react sooner. The adsorbate's atoms vibrate harmonically on a rigid slab, with imaginary modes and those under 50 cm⁻¹ raised to that, which understates the entropy of what is loosely bound.", "°C": [200, 300, 400], "rev-vdW-DF2_zero_point_change_on_adsorbing_eV": -0.0, "free_energy_of_adsorption_at_10_Pa_eV": {"rev-vdW-DF2": [0.11, 0.44, 0.78], "r²SCAN+rVV10": [0.02, 0.36, 0.69], "optB88-vdW": [0.04, 0.38, 0.72]}, "log10_rate_constant_per_s": {"rev-vdW-DF2": [5.0, 7.7, 9.6], "r²SCAN+rVV10": [4.1, 7.0, 9.0], "optB88-vdW": [4.3, 7.1, 9.1], "range": [0.9, 0.7, 0.6]}, "unbound_at_this_structure_or_too_weakly_bound_for_a_rate_in": ["RPBE"]}, "in_rev-vdW-DF2": {"bonded": "C to 1 Co; N to 2 Co; N to 1 Co", "bonds_to_the_slab_Å": {"C5–Co(s)": [2.0], "N6–Co(s)": [1.97, 2.01], "N17–Co(s)": [2.1]}, "own_bonds_Å": {"C1–C5": 1.52, "C5–N6": 1.44, "N6–C7": 1.51, "C7–C9": 1.53, "C7–C13": 1.53, "C5–N17": 1.5, "N17–C19": 1.5, "C19–C21": 1.52, "C19–C25": 1.52}, "bader_charge_e": -0.43, "bader_charges_e": {"C1": 0.02, "C5": 0.45, "N6": -1.01, "C7": 0.31, "C9": 0.01, "C13": 0.01, "N17": -0.95, "C19": 0.31, "C21": 0.01, "C25": 0.01}, "work_function_eV": {"clean": 5.22, "with_it": 3.98}, "d_band_centre_of_the_bonded_atoms_when_clean_eV": -1.39, "moment_of_the_cell_μB": {"clean": 165.6, "with_it": 163.92}, "largest_move_of_a_slab_atom_Å": 0.14, "wavenumbers_cm-1": "67 78 83 102 106 120 154 171 200 211 225 234 248 266 290 305 314 329 369 389 400 443 488 523 593 638 705 758 837 855 890 898 902 917 923 934 950 1008 1068 1080 1087 1097 1110 1141 1155 1170 1260 1287 1303 1325 1338 1339 1348 1359 1362 1386 1406 1416 1422 1423 1430 1436 1438 1443 1447 1453 2753 2885 2895 2909 2919 2921 2931 2969 2985 2988 2993 2996 3001 3003 3016 3021 3032 3291", "poses_and_their_eV_above_it_on_the_structures_mesh": [["C to 1 Co; N to 2 Co; N to 1 Co", 0.0], ["C to 1 Co; N to 2 Co; N to 1 Co", 0.04], ["C to 1 Co; N to 2 Co; N to 1 Co", 0.06], ["C to 1 Co; N to 2 Co; N to 1 Co", 0.13]], "structure_Å": "C1 0.00 0.00 2.93; H2 0.39 0.01 3.96; H3 -0.30 -1.03 2.69; H4 -0.90 0.62 2.89; C5 1.04 0.45 1.92; N6 2.12 -0.45 1.62; C7 2.96 -1.08 2.70; H8 3.80 -1.54 2.14; C9 2.27 -2.22 3.45; H10 1.52 -1.86 4.18; H11 3.03 -2.79 4.01; H12 1.78 -2.90 2.75; C13 3.57 -0.05 3.65; H14 2.81 0.46 4.26; H15 4.17 0.69 3.10; H16 4.25 -0.56 4.35; N17 1.56 1.85 2.12; H18 2.59 1.75 2.19; C19 1.12 2.68 3.28; H20 1.05 2.00 4.15; C21 -0.22 3.36 3.08; H22 -0.58 3.77 4.04; H23 -1.00 2.69 2.70; H24 -0.13 4.21 2.38; C25 2.21 3.71 3.57; H26 3.18 3.24 3.78; H27 1.93 4.32 4.44; H28 2.34 4.39 2.71; Co(s) 0.34 0.41 0.04; Co(s) 1.61 -1.69 0.11; Co(s) 2.93 0.35 0.01; Co(s) 1.60 2.54 0.14"}, "run_times": ["a search for a fragment's poses with the learned potential PET-MAD (128 atoms): 1,448 s on 16 vCPUs (Intel Xeon).", "relaxations with a learned potential, and not DFT (128 atoms): 24 s on one shared H100.", "rev-vdW-DF2 relaxation of a slab, 5 runs (100 to 128 atoms): 225 to 1,523 s each on 16 vCPUs (AMD EPYC, Intel Xeon).", "rev-vdW-DF2 single point on a slab, with a search for lower electronic states, 3 runs (100 to 128 atoms): 340 to 685 s each on 16 vCPUs (Intel Xeon).", "r²SCAN+rVV10 single point on a slab, with a search for lower electronic states, 2 runs (100 to 128 atoms): 647 to 836 s each on 16 vCPUs (AMD EPYC, Intel Xeon).", "optB88-vdW single point on a slab, with a search for lower electronic states, 2 runs (100 to 128 atoms): 289 to 351 s each on 16 vCPUs (AMD EPYC, Intel Xeon).", "RPBE single point on a slab, with a search for lower electronic states, 2 runs (100 to 128 atoms): 297 to 489 s each on 16 vCPUs (AMD EPYC, Intel Xeon).", "rev-vdW-DF2 force constants of an adsorbate by finite differences in the DFT code, 5 runs (128 atoms): 2,014 to 6,340 s each on 16 vCPUs (AMD EPYC, Intel Xeon)."]}